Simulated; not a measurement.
{"formula": "KAu2SbS4", "space_group": "I222", "property": "relaxed structure and formation energy", "method": {"name": "r²SCAN+rVV10", "program": "our DFT code"}, "notes": ["A learned potential took the relaxation's first steps, and DFT finished it. No distortion of lower symmetry was looked for, except any that an order of spins or orbitals brings, so the crystal may be unstable against one.", "The values with spin–orbit coupling rest on a further run, with no atom moved. All the others leave it out. In our tests on six compounds, our DFT code and VASP differed by 0.01 eV per atom on average in the coupling's effect on the formation energy.", "The hull is built from a list of measured and predicted phases of these elements, in the same method. Most of those were relaxed by a learned potential and then loosely by DFT, which in a few left the potential's cell as it was.", "In our tests the cohesive energies of 22 transition metals missed by 0.4 eV per atom on average, and a compound carries its elements' errors in proportion.", "The formation energy is relative to bcc K, fcc Au, rhombohedral Sb and orthorhombic S₈.", "Our list of phases has no other structure of this formula, so none was compared.", "Without spin–orbit coupling, a narrow gap in r²SCAN+rVV10 of a compound of Sb, Te, Hg or Tl can be too wide as well as too narrow."], "structure": {"cell": {"a": 6.398, "b": 8.044, "c": 8.287}, "sites": [["K", "2a", 0, 0, 0], ["Au", "4j", 0, 0.5, 0.1799], ["Sb", "2c", 0, 0, 0.5], ["S", "8k", 0.2091, 0.1712, 0.3297]], "relaxed_in": "r²SCAN+rVV10", "before_relaxation": {"source": "a calculated one from the Alexandria database", "space_group": "I222", "cell": {"a": 6.449, "b": 8.454, "c": 8.641}, "sites": [["K", "2a", 0, 0, 0], ["Au", "4j", 0, 0.5, 0.1761], ["Sb", "2c", 0, 0, 0.5], ["S", "8k", 0.2083, 0.1626, 0.3316]]}}, "values": {"formation_energy_eV_per_atom": -0.412, "energy_above_hull_meV_per_atom": 68, "cohesive_energy_eV_per_atom": 3.37, "band_gap_eV": 1.13, "gap_is_direct": false, "least_direct_gap_eV": 1.16, "density_g_per_cm3": 5.32, "volume_Å3_per_atom": 26.66, "magnetic_order": "none", "formation_energy_with_spin_orbit_eV_per_atom": -0.399, "band_gap_with_spin_orbit_eV": 1.09, "least_direct_gap_with_spin_orbit_eV": 1.12, "dimensions_of_bonding": 3, "is_polar": false, "nearest_neighbours_Å": {"Au–S": 2.32, "Sb–S": 2.38, "K–S": 3.34}, "neighbours": {"K": "8 S (4 at 3.34 and 4 at 3.53 Å)", "Au": "4 S (2 at 2.32 and 2 at 3.21 Å, the nearest two 176° apart) and 1 Au at 2.98 Å [AuS₄, with angles of 82, 100, 135 and 176°; 2 more S at 3.71 Å]", "Sb": "4 S at 2.38 Å [SbS₄ tetrahedron]", "S": "2 Au at 2.32 and 3.21 Å, 1 Sb at 2.38 Å and 2 K at 3.34 and 3.53 Å"}, "shortest_distances_of_other_pairs_Å": {"Au–Sb": 3.53}, "lowest_mixture_of_other_formulas": [{"formula": "AuS", "space_group": "C2/m", "share_of_atoms": 0.5, "formation_energy_eV_per_atom": -0.089, "structure_is_from": "our own calculations"}, {"formula": "KSbS2", "space_group": "C2/c", "share_of_atoms": 0.5, "formation_energy_eV_per_atom": -0.869, "structure_is_from": "the Materials Project"}], "energy_above_that_mixture_meV_per_atom": 68}, "notes_on_the_results": {"notes": ["Through its 4 S, Au shares corners with 4 Au (Au–S–Au 144°) and 4 Sb. Through its 4 S, Sb shares corners with 8 Au. That count leaves out K.", "No moments survive from a start with parallel spins.", "The band gap is indirect, from the zone-boundary point k = (0, 0, 1) to Γ. The least direct gap lies at the zone-boundary point k = (0, 0, 1). Here k is in the reciprocal axes of the conventional cell."], "on_the_method": {"known_error": "On compounds with a large volume per atom in our tests, it missed measured formation enthalpies by 0.06 eV per atom and volumes by 1.7% on average. Its competing phases and elements may have used any of our builds. Put on one zero, their energies agreed within 0.13 meV per atom in nine of ten, but about one magnetic run in fifty ended in another state."}}, "run_times": {"relaxation_and_ground_state": ["The learned potential PET-MAD, first guess at the structure, which DFT may not use (8 atoms): 11 s on 4 vCPUs (AMD EPYC).", "Our DFT code, r²SCAN+rVV10 single point, 3 runs (8 atoms): from 7 s (3×3×3 k-mesh) to 21 s (192 k-points) on 4 vCPUs (Intel Xeon), summing to 45 s.", "Our DFT code, r²SCAN+rVV10 relaxation (8 atoms, 45 k-points, 7 steps): 22 s on 4 vCPUs (Intel Xeon).", "Our DFT code, r²SCAN+rVV10 single point with band energies, 2 runs (8 atoms, 45 k-points): 10 s (bands at 8 k-points) and 18 s (bands at 51 k-points) on 4 vCPUs (Intel Xeon).", "Our DFT code, r²SCAN+rVV10+SOC single point with band energies (8 atoms, 3×3×3 k-mesh, bands at 9 k-points): 11 s on 16 vCPUs (Intel Xeon).", "Together these used 10 vCPU-minutes."]}}